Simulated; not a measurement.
{"formula": "Cu3NbTe4", "space_group": "P-43m", "property": "point defect", "of": {"defect": "V on Nb's site"}, "method": {"name": "r²SCAN+rVV10 supercell at one k-point, searched from several starting structures in PBEsol, corrected for its size, and set against HSE06's band edges", "program": "VASP 6.6.1, with our DFT code for the band edges and the permittivity, and pydefect 0.10.1 for the correction", "known_error": "Twenty-nine levels of Ti to Cu, nearly all in tetrahedral semiconductors, were 0.2 eV from measured ones on average, but both in gaps of over 3.5 eV were 0.8 too high; formation energies were 0.5 eV off for Schottky and Frenkel pairs, nearly all in halides, and a like calculation of neutral oxygen vacancies was 0.8 eV off."}, "notes": ["Charges from +2 to −2 were calculated, in a supercell of 48 atoms whose images lie 10.2 Å apart. There, at one mean-value k-point, away from Γ, VASP relaxed 22 defect structures with PBEsol, and then, with r²SCAN+rVV10, the best at each charge that the defect held. A relaxation stops, often at its first step in the second functional, once it is predicted to gain under 4 meV more in the first or 8 meV in the second, and that gain is counted. One that runs out of steps may have up to 50 meV left. The size correction (after Kumagai and Oba) uses a static permittivity of 9.8.", "Where V has a partly filled d or f shell, its levels are less sure, since r²SCAN misplaces such a shell.", "An electron that might trap itself beside it wasn't sought. Only the nearest neighbours are listed, so longer bonds may be left out.", "The remaining notes are on the crystal's structure and ground state.", "r²SCAN+rVV10 puts Cu's and Ag's filled d levels too high, so such a compound's gap is typically 0.6 to 1.1 eV too narrow, and can close."], "caution": "Some of these results are doubtful; see the notes after them.", "values": {"host_band_gap_eV": 1.52, "stable_charges": [0, -1], "transition_levels": [{"charges": "0/-1", "above_valence_band_eV": 1.32, "below_conduction_band_eV": 0.2}], "formation_energy_with_fermi_level_at_valence_band_top_eV": {"0": 0.02, "-1": 1.34, "-2": 2.97}, "formation_energy_with_fermi_level_in_mid_gap_eV": 0.02, "growth_for_these_energies": {"favours_the_defect": "most", "chemical_potentials_from_elements_at_0_K_eV": {"V": -1.8, "Nb": -2.22}, "in_equilibrium_with": ["solid Cu₆NbVTe₈ (structure by analogy)"]}, "unpaired_electrons": {"0": 0, "-1": 1}, "capture_of_a_carrier": {"charge_before": -1, "captures": "hole", "zero_phonon_line_eV": 1.32, "relaxation_energy_eV": 0.06, "mean_phonon_energy_meV": null, "huang_rhys_factor": null, "classical_barrier_to_nonradiative_capture_eV": null, "emission_peak_if_radiative_eV": 1.26, "emission_width_at_300_K_eV": 0.13}}, "structure": {"cell": {"a": 5.906}, "sites": [["Cu", "3c", 0, 0.5, 0.5], ["Nb", "1b", 0.5, 0.5, 0.5], ["Te", "4e", 0.2408, 0.2408, 0.2408]], "relaxed_in": "r²SCAN+rVV10", "starting_structure": "a calculated one from the Materials Project"}, "ground_state": {"method": "r²SCAN+rVV10", "program": "our DFT code", "energy_above_hull_meV_per_atom": 0, "magnetic_order": "none"}, "notes_on_the_results": {"notes": ["Aligned by the mean electrostatic potential, HSE06's valence-band top lies 0.34 eV below r²SCAN+rVV10's, and its conduction-band bottom 0.11 eV above r²SCAN+rVV10's, whose gap is 1.07 eV with the supercell's settings. These values leave out spin–orbit coupling, which narrows the ground state's gap by 0.08 eV. Unless it is said below, a deep level stays put while those edges move, so its depth changes by that edge's shift.", "At a charge of 0, it has 4 Te at 2.57 Å and 6 Cu at 2.93 to 2.96 Å, where Nb had 4 Te at 2.65 Å and 6 Cu at 2.95 Å. At a charge of −1, with one unpaired electron and 77% of the atoms' spin on one V, it has 4 Te at 2.61 Å and 6 Cu at 2.94 to 2.98 Å, where Nb had 4 Te at 2.65 Å and 6 Cu at 2.95 Å.", "At a charge of −1 the defect can capture a hole from the valence-band top, which frees 1.32 eV. The atoms then move, by 1.1 amu^½ Å in mass-weighted distance, and give 0.06 eV to phonons, so the emission peaks at 1.26 eV. They relax too little within the cell for the phonons' energy to be told from noise, but by a classical estimate the band is 0.13 eV wide at half its height at 300 K. As it came, that energy is 21 meV, for a Huang–Rhys factor of 3.0, which is only for information. The two states' parabolas cross 6.3 eV up, which is the classical barrier to capture without light. Any error in HSE06's gap passes into these energies. This isn't the light of a transition within V's own d or f shells, which wasn't calculated. With so little relaxation the barrier can't be told from noise either. In our tests in GaN, this method's emission peaks were 0.15 to 0.9 eV too low.", "With the Fermi level less than 0.18 eV below the conduction-band bottom its energy is below zero, so it would form until it had pushed the Fermi level back."]}, "run_times": {"this_property": ["Our DFT code, r²SCAN single point, 2 runs (8 atoms): 13 s (256 k-points) and 15 s (54 k-points) on 4 vCPUs.", "Our DFT code, r²SCAN single point with band energies, 3 runs (8 atoms): from 7 s (54 k-points, bands at 19 k-points) to 11 s (5×5×5 k-mesh, bands at 4 k-points) on 4 vCPUs (Intel Xeon), summing to 26 s.", "Our DFT code, HSE06 single point with band energies (8 atoms, 5×5×5 k-mesh, bands at 5 k-points): 77 s on 16 vCPUs (AMD EPYC).", "Our DFT code, r²SCAN DFPT Γ-point phonons, permittivity and Born charges with their ground state (8 atoms, 5×5×5 k-mesh, further k-points of its own for the field's response): 90 s on 16 vCPUs (AMD EPYC).", "pydefect, finite-size charge corrections, 21 runs: 2 to 4 s each on 4 vCPUs, summing to 52 s.", "Its runs, timed or not, include those on the perfect crystal, and any on an element, but not those behind its hull of competing phases."]}}